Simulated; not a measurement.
{"formula": "Ba2BiO4", "space_group": "I4/mmm", "property": "plasma frequency and Fermi velocity", "method": {"name": "r²SCAN", "program": "The DFT code and BoltzTraP2 26.3.1", "known_error": "In our tests on 28 metals, its plasma frequencies missed the measured ones by 13% in the median and were mostly too high, most of all in the magnets Fe and FeSn, at 1.7 and 2.6 times the measured."}, "notes": ["BoltzTraP2 interpolated the bands from 387 irreducible k-points. The sums over the Fermi surface are at 300 K, without spin–orbit coupling. The plasma frequency is Drude's, unscreened. All electrons are taken to have one mean free path λ, which isn't calculated. Correlations that make electrons heavier are left out."], "caution": "Some of these results are doubtful; see the notes after them.", "values": {"plasma_frequency_eV": 2.81, "rms_fermi_velocity_1e5_m_per_s": 7.28, "resistivity_times_mean_free_path_1e-16_ohm_m2": 45.2, "lowest_plasma_frequency_eV": 0.15, "highest_plasma_frequency_eV": 3.43, "resistivity_times_mean_free_path_along_best_axis_1e-16_ohm_m2": 30.2, "resistivity_times_mean_free_path_along_worst_axis_1e-16_ohm_m2": null}, "structure": {"cell": {"a": 4.36, "c": 13.517}, "sites": [["Ba", "4e", 0, 0, 0.353], ["Bi", "2a", 0, 0, 0], ["O", "4c", 0, 0.5, 0], ["O", "4e", 0, 0, 0.1662]], "relaxed_in": "r²SCAN", "starting_structure": "a calculated one from the Open Quantum Materials Database"}, "ground_state": {"method": "r²SCAN", "program": "dft", "energy_above_hull_meV_per_atom": 8, "magnetic_order": "none"}, "notes_on_the_results": {"notes": ["The plasma frequency is 3.43 eV in the ab plane and 0.15 along c, with a root mean square of 2.81. On their own k-mesh, these sums have 0.10 states per eV and atom at the Fermi level.", "The resistivity times λ is 30.2 × 10⁻¹⁶ Ω m² in the ab plane and 15000 along c, with a harmonic mean of 45.2. A product of over 999 isn't given as a value, since it is only rough, and the k-mesh's noise can make it far too low.", "A plasma frequency under 0.2 eV may be mostly the k-mesh's noise.", "The remaining notes are on the crystal's structure and ground state.", "The crystal lies 8 meV per atom above another structure of this formula, one built by analogy with a form of Sr₂IrO₄, in space group P1.", "By the formula's charges, its Bi has a partly filled s shell, so in the real crystal those ions may split into two valences and open a gap. In our tests BaBiO₃, SrBiO₃ and BiO₂ were metals with one Bi site, but had gaps in lower forms with two."]}, "run_times": {"this_property": ["r²SCAN single point with band energies, 2 runs (7 atoms, 400 k-points): 11 s (bands at 65 k-points) and 19 s (bands at 161 k-points) on 4 vCPUs (AMD EPYC).", "r²SCAN single point with band energies, 3 runs (7 atoms, 400 k-points): from 8 s (bands at 387 k-points) to 11 s (bands at 320 k-points) on 16 vCPUs (AMD EPYC), summing to 28 s.", "BoltzTraP2, band interpolation and Boltzmann transport, 3 runs (7 atoms, 1 band): from 2 s (65 irreducible k-points) to 3 s (387 irreducible k-points) on 4 vCPUs (Intel Xeon), summing to 7 s.", "Together these used 9.9 vCPU-minutes."]}}